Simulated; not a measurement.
{"formula": "Na2NpSnO6", "space_group": "P2_1/c", "property": "band gap", "method": {"name": "HSE06, without phonons or spin–orbit coupling", "program": "dft", "known_error": "We have no test on such magnets, and in our tests on four magnetic dioxides of actinides HSE06 missed the measured gap by 0.3 eV on average."}, "notes": ["Spin–orbit coupling, which is left out, splits a partly filled f shell, and may change this gap markedly.", "Coordinates of k are in the reciprocal axes of the conventional cell.", "The remaining notes are on the crystal's structure and ground state.", "A partly filled 5f shell has several states in r²SCAN, and a calculation can end in one that is up to 0.1 eV per atom above the lowest, with another gap and another ranking of the magnetic orders.", "The ground state's moments on neptunium are the spins alone, without the orbital moments that spin–orbit coupling brings. The real moments on neptunium, and their order, may be quite different, or they may vanish.", "r²SCAN puts the filled 5f levels of neptunium too high and the empty ones too low, so the real gap may be much wider than r²SCAN's, as it was by 1.5 to 2 eV in our tests of three dioxides.", "r²SCAN can choose the wrong magnetic order, or give one to a crystal that really has none."], "values": {"band_gap_eV": 3.42, "gap_type": "indirect", "valence_top_at": "zone-boundary point k = (0.5, 0, 0)", "conduction_bottom_at": "zone-boundary point k = (0, 0.5, 0.5)", "least_direct_gap_eV": 3.49, "least_direct_gap_at": "zone-boundary point k = (0, 0.5, 0.5)", "band_gap_with_spin_orbit_eV": null}, "structure": {"cell": {"a": 5.584, "b": 5.698, "c": 9.733, "beta": 124.9}, "sites": [["Na", "4e", 0.259, 0.0372, 0.7506], ["Np", "2a", 0, 0, 0], ["Sn", "2d", 0.5, 0, 0.5], ["O", "4e", 0.1606, 0.0259, 0.2502], ["O", "4e", 0.25, 0.7059, 0.0469], ["O", "4e", 0.3425, 0.2055, 0.0457]], "relaxed_in": "r²SCAN", "starting_structure": "a calculated one from the Alexandria database"}, "ground_state": {"method": "r²SCAN", "program": "dft", "energy_above_hull_meV_per_atom": 29, "band_gap_eV": 1.98, "band_gap_with_spin_orbit_eV": 1.76, "magnetic_order": "antiferromagnetic"}, "notes_on_the_results": {"notes": ["HSE06 with spin–orbit coupling isn't set up here for magnets. The change that the coupling makes in r²SCAN would leave a gap of 3.20 eV, but what it does to this partly filled shell there needn't hold in HSE06."]}, "run_times": {"this_property": ["HSE06 single point with band energies, 2 runs (20 atoms, 36 k-points, bands at 7 k-points, spin-polarised): 3.5 to 9.6 min each on 16 vCPUs.", "PBEsol+U single point, 2 runs (20 atoms, 12 k-points, spin-polarised): 12 to 17 s each on 4 vCPUs (Intel Xeon).", "PBEsol+U search for the lowest filling of the orbitals (20 atoms, 12 k-points, spin-polarised, light settings): 12 s on 4 vCPUs (Intel Xeon).", "Together these used 3.5 vCPU-hours."]}}